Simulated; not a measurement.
{"formula": "C15H15NO3S", "space_group": "P-1", "property": "Bader charges", "method": {"name": "r²SCAN+rVV10, with Bader's analysis of the density", "program": "our DFT code", "known_error": "In our tests on over 100 crystals, our DFT code's and VASP's mean charges of an element differed by 0.01 e in the median, and by about 0.3 e at most, in perchlorates, where our DFT code's match a calculation with all the electrons."}, "notes": ["Sites are numbered by element in the order of the structure's list, and are given only where an element's atoms differ by 0.05 e or more.", "A Bader charge is not an oxidation state: in a salt it's usually smaller, and in an alloy it also counts how the atoms share the space.", "Our own script averages the atoms' charges, and gives any maximum of the density on a bond between two like atoms of a non-metal or metalloid to those atoms.", "The remaining notes are on the crystal's structure and ground state.", "In a crystal of molecules, the gap in r²SCAN+rVV10 was typically 35 to 45% narrower than by G₀W₀ in our tests."], "structure": {"cell": {"a": 6.35, "b": 10.281, "c": 10.626, "alpha": 81.35, "beta": 72.67, "gamma": 84.3}, "sites": [["C", "2i", 0.0075, 0.1747, 0.0192], ["C", "2i", -0.014, 0.5117, 0.7343], ["C", "2i", 0.0027, 0.3918, 0.8303], ["C", "2i", 0.1507, 0.7038, 0.1456], ["C", "2i", 0.1473, 0.8129, 0.0517], ["C", "2i", 0.1569, 0.2714, 0.9965], ["C", "2i", 0.1582, 0.3817, 0.9019], ["C", "2i", 0.1683, 0.8983, 0.5992], ["C", "2i", 0.2387, 0.9956, 0.6525], ["C", "2i", 0.2921, 0.7792, 0.5863], ["C", "2i", 0.3144, 0.4874, 0.8847], ["C", "2i", 0.4275, 0.9729, 0.6961], ["C", "2i", 0.4538, 0.1489, 0.316], ["C", "2i", 0.5018, 0.0757, 0.7569], ["C", "2i", 0.4823, 0.7545, 0.6278], ["H", "2i", -0.0085, 0.9095, 0.9061], ["H", "2i", 0.0206, 0.9135, 0.5666], ["H", "2i", 0.1465, 0.0903, 0.6598], ["H", "2i", 0.2711, 0.692, 0.2009], ["H", "2i", 0.2662, 0.8873, 0.0331], ["H", "2i", 0.2725, 0.2644, 0.055], ["H", "2i", 0.2371, 0.5859, 0.8694], ["H", "2i", 0.3018, 0.4604, 0.6156], ["H", "2i", 0.3071, 0.1692, 0.2824], ["H", "2i", 0.3687, 0.4807, 0.9735], ["H", "2i", 0.3191, 0.9169, 0.2804], ["H", "2i", 0.4219, 0.1723, 0.7375], ["H", "2i", 0.4197, 0.3378, 0.3828], ["H", "2i", 0.4613, 0.4784, 0.8004], ["H", "2i", 0.4611, 0.0502, 0.8649], ["O", "2i", 0.0193, 0.7041, 0.4739], ["O", "2i", 0.1744, 0.4108, 0.2494], ["O", "2i", 0.4085, 0.6148, 0.4102], ["N", "2i", 0.1696, 0.5271, 0.6246], ["S", "2i", 0.216, 0.6587, 0.5105]], "relaxed_in": "r²SCAN+rVV10", "starting_structure": "a measured one from the Crystallography Open Database"}, "values": {"mean_charges_e": {"C": 0.07, "H": 0.09, "O": -1.33, "N": -1.45, "S": 3.14}, "charges_of_unlike_sites_e": {"C1": -0.05, "C2": 1.51, "C3": -0.05, "C4": -0.02, "C5": -0.04, "C6": -0.04, "C7": -0.01, "C8": -0.02, "C9": -0.02, "C10": -0.22, "C11": -0.03, "C12": 0.0, "C13": -0.01, "C14": -0.02, "C15": 0.0, "H1": 0.05, "H2": 0.08, "H3": 0.08, "H4": 0.08, "H5": 0.03, "H6": 0.06, "H7": 0.03, "H8": 0.52, "H9": 0.07, "H10": 0.04, "H11": 0.02, "H12": 0.05, "H13": 0.12, "H14": 0.06, "H15": 0.02, "O1": -1.37, "O2": -1.21, "O3": -1.39}, "mean_basin_volumes_Å3": {"C": 10.5, "H": 6.3, "O": 17.5, "N": 13.3, "S": 5.7}}, "ground_state": {"method": "r²SCAN+rVV10", "program": "our DFT code", "energy_above_hull_meV_per_atom": 192, "magnetic_order": "none"}, "notes_on_the_results": {"notes": ["The remaining notes are on the crystal's structure and ground state.", "Its volume ends 8% smaller than in the measured structure from which it began. The calculation leaves out thermal and zero-point expansion."]}, "run_times": {"this_property": ["Our DFT code, r²SCAN+rVV10 single point with Bader charges (70 atoms, 60 k-points): 57 s on 16 vCPUs (Intel Xeon)."]}}